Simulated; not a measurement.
{"formula": "SiO2", "space_group": "C2/c", "property": "point defect", "of": {"defect": "C on O's site", "site": ["O", "8f", 0.2121, 0.4331, 0.6867]}, "method": {"name": "HSE06 supercell at one k-point, with the atoms held where r²SCAN left them after a search in PBEsol, and corrected for its size", "program": "VASP 6.6.1, with our DFT code for the band gap and the permittivities, and pydefect 0.10.1 for the correction", "known_error": "Only two deep acceptors' levels were checked, which were 0.06 and 0.13 eV deeper than measured."}, "notes": ["The remaining notes are on the crystal's structure and ground state.", "The gap in r²SCAN is typically 20 to 30% too narrow, by our tests."], "caution": "Some of these results are doubtful; see the notes after them.", "structure": {"cell": {"a": 13.786, "b": 4.867, "c": 8.708, "beta": 128.84}, "sites": [["Si", "4e", 0, 0.0317, 0.25], ["Si", "8f", 0.1666, 0.2518, 0.1533], ["O", "8f", 0.0638, 0.2249, 0.1853], ["O", "8f", 0.1059, 0.1607, 0.9315], ["O", "8f", 0.2121, 0.4331, 0.6867]], "relaxed_in": "r²SCAN", "starting_structure": "a measured one from the Crystallography Open Database"}, "values": {"host_band_gap_eV": 7.77, "stable_charges": [4, 2, 0, -1, -2], "further_charges_may_be_stable": true, "transition_levels": [{"charges": "+4/+2", "above_valence_band_eV": 1.11, "below_conduction_band_eV": 6.67}, {"charges": "+2/0", "above_valence_band_eV": 1.55, "below_conduction_band_eV": 6.22}, {"charges": "0/-1", "above_valence_band_eV": 5.02, "below_conduction_band_eV": 2.75}, {"charges": "-1/-2", "above_valence_band_eV": 5.24, "below_conduction_band_eV": 2.54}]}, "ground_state": {"method": "r²SCAN", "program": "our DFT code", "energy_above_hull_meV_per_atom": 0, "magnetic_order": "none"}, "notes_on_the_results": {"notes": ["Charges from +4 to −2 were calculated, in a supercell of 72 atoms whose images lie 9.7 Å apart. There, at one mean-value k-point, away from Γ, VASP relaxed 28 defect structures with PBEsol, and then, with r²SCAN, the best at each charge that the defect held. A relaxation stops, often at its first step in the second functional, once it is predicted to gain under 4 meV more in the first or 8 meV in the second, and that gain is counted. One that runs out of steps may have up to 50 meV left. The size correction (after Kumagai and Oba) uses a static permittivity of 4.2 to 4.6 by axis. Of three sites it is on the one that is lowest at a charge of −2, by 0.07 and 0.16 eV in PBEsol. Its other charges were started only there, and on another site its levels may differ.", "VASP then ran HSE06 on seven of the defect's structures and on the perfect cell, with the atoms held. Those are the states that were stable in r²SCAN or might become so, and the hybrid hasn't tested any other charge. The valence-band top is the perfect cell's highest level, moved by r²SCAN's step from its k-point to the true top, and the gap of 7.8 eV is HSE06's by our DFT code.", "As the Fermi level rises through the gap, the defect's charge goes from +4 to +2, then 0, then −1, then −2. (+4/+2) lies 1.11 eV above the valence-band top and 6.67 eV below the conduction-band bottom. It takes more than one electron at once (negative U), and there the charge +3 lies 0.37 eV higher. (+2/0) lies 1.55 eV above the valence-band top and 6.22 eV below the conduction-band bottom. It takes more than one electron at once (negative U), and there the charge +1 lies 0.19 eV higher. (0/−1) lies 5.02 eV above the valence-band top and 2.75 eV below the conduction-band bottom. (−1/−2) lies 5.24 eV above the valence-band top and 2.54 eV below the conduction-band bottom.", "Counting from the valence-band top, the study from r²SCAN's energies, in the same gap, has (+4/+2) at 1.09 eV; (+2/0) at 1.47 eV; (0/−1) at 5.03 eV; (−1/−2) at 5.29 eV.", "At a charge of −2, it has 3 Si at 1.75 to 1.78 Å, where O had 2 Si at 1.62 Å, and lies 0.4 Å off the site, and one Si atom has moved 1.4 Å towards the defect's site. At a charge of −1, with one unpaired electron and 85% of the atoms' spin on one C, it has 2 Si at 1.75 Å, where O had 2 Si at 1.62 Å, and lies 0.3 Å off the site. At a charge of 0, with two unpaired electrons and 84% of the atoms' spin on one C, it has 2 Si at 1.79 Å, where O had 2 Si at 1.62 Å. At a charge of +2, it has 1 O at 1.28 Å, where O had 2 Si at 1.62 Å (of which 2 Si are now 1.98 Å away), and lies 1.1 Å off the site, and one Si atom has moved 1.3 Å off its site. At a charge of +4, it has 1 O at 1.15 Å, where O had 2 Si at 1.62 Å (of which 2 Si are now 3.29 to 3.43 Å away), and lies 1.5 Å off the site, and one Si atom has moved 2.1 Å off its site.", "At a charge of +4 at least one starting structure didn't settle, or rearranged the whole cell, and is left out.", "No charge more positive than +4 was calculated, though it may reach one, so a level may be missing. Each charge's spin was chosen at a k-point that splits degenerate levels, and in PBEsol unless another came close there, so a higher one may be the true one. Only the nearest neighbours are listed, so longer bonds may be left out.", "The charge −1 is stable by only 0.11 eV, which is within this method's error, so it may not be stable at all. HSE06 often makes so wide a gap too narrow, by a few tenths of an eV or, in the widest, by over 2 eV, so levels may lie further from one edge or both than is given, and one just inside the true gap may be missed.", "Another form of this crystal is 2 meV per atom lower, so this one may be unstable to a distortion that this supercell can't hold."]}, "run_times": {"this_property": ["Our DFT code, r²SCAN single point (18 atoms, 45 k-points): 8 s on 4 vCPUs (AMD EPYC).", "Our DFT code, HSE06 single point with band energies (18 atoms, 30 k-points, bands at 1 k-point): 49 s on 16 vCPUs (AMD EPYC).", "Our DFT code, r²SCAN single point with band energies (18 atoms, 108 k-points, bands at 4 k-points): 11 s on 4 vCPUs (AMD EPYC).", "Our DFT code, r²SCAN DFPT Γ-point phonons, permittivity and Born charges with their ground state (18 atoms, 45 k-points, further k-points of its own for the field's response): 22 s on 16 vCPUs (AMD EPYC).", "pydefect, finite-size charge corrections, 34 runs: 2 to 4 s each on 4 vCPUs, summing to 79 s.", "Its runs, timed or not, include those on the perfect crystal, and the semilocal search for the defect's structures."]}}